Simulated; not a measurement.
{"formula": "TaWAl2", "space_group": "Pm", "property": "orbital make-up of the electronic states", "method": {"name": "r²SCAN, with Löwdin's projections of the states", "program": "our DFT code", "known_error": "In our tests on 61 crystals, our DFT code and VASP agreed within 0.05 eV on a centre and 1 point on a share nine times in ten, but another choice of orbitals often changes a share by 10 to 60% of itself, and typically moves a centre by 0.1 eV, or by 0.3 for an early metal's d and 0.7 for a metal's p."}, "notes": ["Our DFT code projects the states on free atoms' orbitals, made orthogonal by Löwdin's method, and our own script averages over energy, so counts and shares are approximate.", "A shell's centre is the mean energy of the middle 80% of its filled states, over all its element's atoms, and its marks are the means around their 10% and 90% points. Its count includes its share of the bonds, so a formally empty shell has one too.", "Energies are from the Fermi level, and states are counted down to −17 eV. A shell may have gaps between its marks, so its centre is a mean and needn't be a level. Weight in a distant band can pull a mark far out, and the centre too.", "Densities of states are of both spins, and are converged to about 5%, except beside narrow peaks and in dips. Those at the Fermi level are averaged over about 0.1 eV, so beside a steep edge they take in its tail.", "The rest of the states lies in shells that aren't named, such as most elements' outer s, or in no orbital, as between the atoms. Most metals' empty p shells aren't projected on, so their neighbours' counts and shares take in part of that weight.", "These states are calculated without spin–orbit coupling, which would split Ta 5d and W 5d."], "structure": {"cell": {"a": 2.784, "b": 4.506, "c": 5.089, "beta": 97.1}, "sites": [["Ta", "1a", 0, 0, 0], ["W", "1b", 0.1784, 0.5, 0.7211], ["Al", "1a", 0.5575, 0, 0.5035], ["Al", "1b", 0.5969, 0.5, 0.2255]], "relaxed_in": "r²SCAN", "starting_structure": "a calculated one from the Alexandria database"}, "values": {"filled_shells": {"Ta 5d": {"electrons_per_atom": 4.2, "centre_eV": -2.54, "lower_mark_eV": -5.5, "upper_mark_eV": -0.8}, "W 5d": {"electrons_per_atom": 5.1, "centre_eV": -2.63, "lower_mark_eV": -5.2, "upper_mark_eV": -0.8}, "Al 3p": {"electrons_per_atom": 2.2, "centre_eV": -4.07, "lower_mark_eV": -7.8, "upper_mark_eV": -1.3}}, "states_at_the_fermi_level_per_eV_per_atom": 0.36, "mean_states_per_eV_per_atom_in_ranges_from_the_fermi_level": {"−1.5 to 0 eV": 0.5, "−0.3 to 0 eV": 0.38, "0 to 0.3 eV": 0.37, "0 to 1.5 eV": 0.45}, "shares_at_the_fermi_level_percent": {"W 5d": 36, "Ta 5d": 33, "Al 3p": 22, "the rest": 10}, "states_at_the_fermi_level_per_eV_per_atom_of_its_element": {"Ta 5d": 0.48, "W 5d": 0.52, "Al 3p": 0.16}}, "ground_state": {"method": "r²SCAN", "program": "our DFT code", "energy_above_hull_meV_per_atom": 100, "magnetic_order": "none"}, "notes_on_the_results": {"notes": ["Within 1.5 eV of the Fermi level the density of states, per eV and atom and averaged over about 0.1 eV, is highest (0.86) at the lower end of that range. Within 1.5 eV of the Fermi level it is lowest (0.33) at −0.40 eV."]}, "run_times": {"this_property": ["Our DFT code, r²SCAN single point with density of states (4 atoms, 728 k-points, 4,680-point k-mesh for the density of states): 21 s on 16 vCPUs (AMD EPYC)."]}}